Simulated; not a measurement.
{"formula": "Rb5Hf2F13", "space_group": "C2/m", "property": "refractive index and optical absorption", "method": {"name": "r²SCAN by independent particles, moved to HSE06's gap, without excitons, local fields, phonons or spin–orbit coupling", "program": "dft", "known_error": "In our tests on 54 crystals with direct gaps over 1.2 eV, it missed the refractive index measured below the gap by 3% on average, while Abbe numbers were about a quarter too high, and absorption near the edge was often only half the measured."}, "notes": ["The onsets rest on HSE06's gap, which is too narrow in such halides, and leave out excitons, which lower a real edge and so take back part of that error. In our tests on five, that gap lay from 1.5 eV under the measured edge of absorption to 0.3 above it.", "The remaining notes are on the crystal's structure and ground state.", "The gap of a halide in r²SCAN is typically 25 to 35% too narrow, by our tests."], "values": {"refractive_index_at_long_wavelengths": 1.44, "electronic_permittivity": 2.08, "refractive_index_at_589_nm": 1.45, "refractive_index_at_589_nm_by_polarisation": {"at 18° from c": 1.44, "at 10° from a": 1.45, "along b": 1.45}, "birefringence_at_long_wavelengths": 0.01, "birefringence_at_589_nm": 0.011, "abbe_number": 97, "onset_of_direct_absorption_at_1_per_μm_eV": 8.85, "onset_above_band_gap_eV": 0.47, "onset_of_direct_absorption_at_10_per_μm_eV": 9.68, "direct_absorption_at_589_nm_per_μm": 0, "efficiency_of_an_ideal_solar_cell_0.5_μm_thick_by_direct_absorption_percent": 0.0}, "structure": {"cell": {"a": 12.953, "b": 6.39, "c": 9.191, "beta": 97.94}, "sites": [["Rb", "2a", 0, 0, 0], ["Rb", "4i", 0.1531, 0, 0.4283], ["Rb", "4i", 0.2781, 0, 0.84], ["Hf", "4i", 0.4275, 0, 0.2688], ["F", "2d", 0, 0.5, 0.5], ["F", "8j", 0.0464, 0.2934, 0.2572], ["F", "8j", 0.1305, 0.3065, 0.9022], ["F", "8j", 0.1666, 0.2954, 0.6392]], "relaxed_in": "r²SCAN", "starting_structure": "a guess, made by putting other elements into another crystal's structure, and relaxing or resizing it with learned potentials"}, "ground_state": {"method": "r²SCAN", "program": "dft", "energy_above_hull_meV_per_atom": 2, "magnetic_order": "none"}, "notes_on_the_results": {"notes": ["Every transition is moved up by 1.36 eV, which makes the least direct gap 8.42 eV, as in HSE06. The band gap in HSE06 is 8.38 eV, and without phonons nothing is absorbed between the two.", "The transition across r²SCAN's least direct gap, at Γ, is weak: its Kane energy 2|p|²/m is 0.05 eV, as a mean over polarisations. That is summed over the 2 transitions within about 0.03 eV of the lowest. The first transition at that point whose mean Kane energy is 1 eV or more lies 0.37 eV higher.", "Direct absorption that is under 1 per μm, but can still matter in a thick piece, begins at the least direct gap of 8.42 eV.", "Some polarisation reaches 1 per μm at 8.80 eV, and at 9.14 eV all of them do, a spread of 0.34 eV. The first polarisation lies at 26° from c and the last at 14° from a, 86° apart.", "Up to 15 eV, the mean ε₂, smoothed by 0.1 eV, has peaks of 2.0 at 10.5 eV, 1.8 at 12.0 eV, 1.8 at 12.6 eV and 2.1 at 13.6 eV."]}, "run_times": {"this_property": ["HSE06 single point with band energies (20 atoms, 18 k-points, bands at 4 k-points): 21 s on 16 vCPUs (Intel Xeon).", "r²SCAN single point with independent-particle optics (20 atoms, 50 k-points, 189 bands, k·p interpolation between the k-points): 2.4 min on 4 vCPUs (Intel Xeon).", "r²SCAN single point with independent-particle optics (20 atoms, 50 k-points, 1 k-point for the optics, 64 empty bands): 44 s on 4 vCPUs (Intel Xeon).", "Together these used 18 vCPU-minutes."]}}